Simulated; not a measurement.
{"formula": "TiNi4Al3", "space_group": "P4/mmm", "property": "relaxed structure and formation energy", "method": {"name": "r²SCAN", "program": "dft", "known_error": "On alloys and other crystals with few anions or none in our tests, it missed measured formation enthalpies by 0.05 eV per atom and volumes by 1.5% on average. Its competing phases and elements may have used any of our builds. Put on one zero, their energies agreed within 0.13 meV per atom in nine of ten, but about one magnetic run in fifty ended in another state."}, "notes": ["A learned potential took the relaxation's first steps, and DFT finished it. No distortion of lower symmetry was looked for, except any that an order of spins or orbitals brings, so the crystal may be unstable against one.", "The hull is built from a list of measured and predicted phases of these elements, in the same method. Most of those were relaxed by a learned potential and then loosely by DFT, which in a few left the potential's cell as it was.", "In our tests the cohesive energies of 22 transition metals missed by 0.4 eV per atom on average, and a compound carries its elements' errors in proportion.", "The states at the Fermi level are averaged over about 0.1 eV.", "A label such as Al1 counts that element's sites, in the structure's order.", "The formation energy is relative to ω-Ti (lower in r²SCAN than its usual form), ferromagnetic fcc Ni and fcc Al.", "Our list of phases has no other structure of this formula, so none was compared."], "values": {"formation_energy_eV_per_atom": -0.632, "energy_above_hull_meV_per_atom": 24, "cohesive_energy_eV_per_atom": 4.89, "band_gap_eV": 0.0, "states_at_fermi_level_per_eV_per_atom": 0.53, "unenhanced_sommerfeld_coefficient_mJ_per_K2_per_mol_of_atoms": 1.25, "density_g_per_cm3": 6.21, "volume_Å3_per_atom": 12.16, "magnetic_order": "none", "dimensions_of_bonding": 3, "is_polar": false, "nearest_neighbours_Å": {"Ni–Al": 2.51, "Ti–Ni": 2.51}, "neighbours": {"Ti": "8 Ni at 2.51 Å and 6 Al (2 at 2.89 and 4 at 2.90 Å)", "Ni": "6 Al at 2.51 Å, 2 Ti at 2.51 Å and 6 Ni (1 at 2.88 and 5 at 2.90 Å)", "Al1": "8 Ni at 2.51 Å, 2 Ti at 2.89 Å and 4 Al at 2.90 Å", "Al2": "8 Ni at 2.51 Å, 2 Al at 2.89 Å and 4 Ti at 2.90 Å", "Al3": "8 Ni at 2.51 Å and 6 Al (2 at 2.89 and 4 at 2.90 Å)"}, "lowest_mixture_of_other_formulas": [{"formula": "NiAl", "space_group": "Pm-3m", "share_of_atoms": 0.5, "formation_energy_eV_per_atom": -0.676, "structure_is_from": "the Materials Project"}, {"formula": "Ni2TiAl", "space_group": "Fm-3m", "share_of_atoms": 0.5, "formation_energy_eV_per_atom": -0.636, "structure_is_from": "the Materials Project"}], "energy_above_that_mixture_meV_per_atom": 24}, "structure": {"cell": {"a": 4.104, "c": 5.775}, "sites": [["Ti", "1a", 0, 0, 0], ["Ni", "4i", 0, 0.5, 0.2508], ["Al", "1b", 0, 0, 0.5], ["Al", "1c", 0.5, 0.5, 0], ["Al", "1d", 0.5, 0.5, 0.5]], "relaxed_in": "r²SCAN", "before_relaxation": {"source": "a calculated one from the Alexandria database", "space_group": "P4/mmm", "cell": {"a": 4.103, "c": 5.94}, "sites": [["Ti", "1a", 0, 0, 0], ["Ni", "4i", 0, 0.5, 0.2521], ["Al", "1b", 0, 0, 0.5], ["Al", "1c", 0.5, 0.5, 0], ["Al", "1d", 0.5, 0.5, 0.5]]}}, "notes_on_the_results": {"notes": ["The relaxed crystal is itself among the listed phases, one from Alexandria.", "No lower state came from starting with parallel or opposed spins."]}, "run_times": {"relaxation_and_ground_state": ["The learned potential PET-OMat, first guess at the structure, which DFT may not use (8 atoms): 13 s on 4 vCPUs (AMD EPYC).", "r²SCAN single point, 12 runs: from 7 s (8 atoms, 96 k-points, spin-polarised) to 21 s (16 atoms, 196 k-points, spin-polarised, light settings) on 4 vCPUs (AMD EPYC), summing to 2.5 min.", "r²SCAN relaxation (8 atoms, 392 k-points, 5 steps): 13 s on 4 vCPUs (AMD EPYC).", "r²SCAN relaxation (8 atoms, 864 k-points, 4 steps): 8 s on 16 vCPUs (AMD EPYC).", "r²SCAN single point with band energies (8 atoms, 490 k-points, bands at 205 k-points): 13 s on 4 vCPUs (AMD EPYC).", "Together these used 15 vCPU-minutes."]}}